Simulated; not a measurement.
{"formula": "MgZn3Se4", "space_group": "P-43m", "property": "a dopant's or impurity's charge states, levels and formation energy", "of": {"defect": "Sr on Zn's site"}, "series": ["Guests on Zn's site in MgZn3Se4 (P-43m)", "Sr on Zn's site in different crystals"], "results": {"r²SCAN": {"method": {"name": "r²SCAN supercell at one k-point, searched from several starting structures in PBEsol, corrected for its size, and set against HSE06's band edges, with the energies of the states that are stable or nearly so from a larger supercell of 96 atoms", "program": "VASP 6.6.1 for the supercells and the alignment of the band edges, and our DFT code for the host's permittivities, gap in HSE06 and competing phases, with our own scripts for the search, the relaxations and the size correction", "known_error": "As it's run here, against 16 measured levels of s and p elements on a site (12 in Si or Ge), this method was 0.09 eV off on average, or 7% of the gap (34% at worst), where guessing mid-gap is 31% off. That passed our mark. It gave no value for 2 more. The tests of the method as it's run here weren't blind: the calculation, and our rules for which values count, were refined after results on those cases had been seen, though nothing was fitted to them. Formation energies were checked only for 8 interstitial 3d metals in Si, and were 0.43 eV (16%) from measured ones on average, and mostly too low.", "formation_energies": "They are VASP's, all raised by 0.01 eV, which is our DFT code's difference from it on single points at a charge of 0, each with its own elements. That is because VASP's PAW files here are lighter."}, "values": {"host_band_gap_in_HSE06_eV": 2.64, "stable_charges": [0], "transition_levels": [], "formation_energy_with_fermi_level_at_valence_band_top_eV": {"+2": 2.02, "+1": 1.9, "0": 1.53}, "formation_energy_with_fermi_level_in_mid_gap_eV": 1.53, "growth_for_these_energies": {"favours_the_defect": "most", "chemical_potentials_from_elements_at_0_K_eV": {"Sr": -3.01, "Zn": 0.0}, "in_equilibrium_with": ["the phases into which the crystal would decompose, in its place", "solid ZnSe from the Materials Project", "solid SrSe from the Materials Project"]}}, "bader_charges": {"method": "Bader's partition of r²SCAN's density in our DFT code, on VASP's structures and spins, in units of e. They are usually much smaller than formal charges.", "by_the_cell's_charge": {"0": {"guest": 1.5, "atom_that_it_replaces": 0.84, "nearest_neighbours": [{"element": "Se", "count": 4, "mean_charge": -1.19, "in_the_perfect_crystal": -1.04}]}}}, "second_code": {"method": "Our DFT code repeated the stable states in r²SCAN as single points on VASP's structures and spins, with its own PAW files and its own energies of the elements. It then searched each for a lower electronic state, with the spin free and the atoms held. The structures, the band edges, any change in a larger supercell and any hydrogen-like estimate are taken from the first calculation, so those aren't checked.", "formation_energy_from_the_elements_in_mid_gap": {"VASP_eV": -1.49, "dft_eV": -1.48, "difference_as_percent": 0.7}, "search_by_charge": {"0": "It found no state more than 0.05 eV lower."}}}, "HSE06": {"method": {"name": "HSE06 supercell at one k-point, with the atoms relaxed from where r²SCAN left them after a search in PBEsol, and corrected for its size, with r²SCAN's changes of energy in a larger supercell of 96 atoms", "program": "Our DFT code, after the semilocal runs in VASP 6.6.1, with our own scripts for the search, the relaxations and the size correction", "known_error": "As it's run here, against 18 measured levels of s and p elements on a site (13 in Si or Ge), this method was 0.08 eV off on average, or 9% of the gap (36% at worst), and mostly too high, where guessing mid-gap is 32% off. That passed our mark. The tests of the method as it's run here weren't blind: the calculation, and our rules for which values count, were refined after results on those cases had been seen, though nothing was fitted to them."}, "values": {"host_band_gap_eV": 2.64, "stable_charges": [0], "transition_levels": []}}, "DD-RSH-CAM": {"method": {"name": "DD-RSH-CAM supercell at one k-point, with the atoms relaxed from where r²SCAN left them after a search in PBEsol, and corrected for its size, with r²SCAN's changes of energy in a larger supercell of 96 atoms", "program": "Our DFT code, after the semilocal runs in VASP 6.6.1, with our own scripts for the search, the relaxations and the size correction", "known_error": "As it's run here, against 16 measured levels of s and p elements on a site (13 in Si or Ge), this method was 0.10 eV off on average, or 10% of the gap (42% at worst), and mostly too high, where guessing mid-gap is 31% off. That passed our mark. It gave no value for 2 more. The tests of the method as it's run here weren't blind: the calculation, and our rules for which values count, were refined after results on those cases had been seen, though nothing was fitted to them."}, "values": {"host_band_gap_eV": 3.37, "stable_charges": [2, 0], "transition_levels": [{"charges": "+2/0", "above_valence_band_eV": 0.15, "below_conduction_band_eV": 3.22}]}}}, "agreement": "The functionals r²SCAN, HSE06 and DD-RSH-CAM disagree on whether this defect can turn positive (a donor level): in r²SCAN and HSE06 it is stable at a charge of 0; in DD-RSH-CAM at +2 and 0. A level counts here however deep it is, and needn't dope the crystal. No level has a value in two of them. These results aren't independent: the hybrids start from r²SCAN's structures and spins, or from each other's, and try no other charge, and r²SCAN takes HSE06's band edges.", "formation_energy_from_the_elements_in_mid_gap": {"about": "The guest comes from its element at 0 K, and any atom that it replaces returns to its own, so no compound limits their chemical potentials. The Fermi level is in the middle of HSE06's gap, and each method has its own lowest charge there. The elements have r²SCAN's structures and magnetic orders in each method, but for weak moments and moves worth under 0.05 eV, and any change that r²SCAN found in a larger supercell is added in each. Unless it's noted otherwise, the r²SCAN and rev-vdW-DF2 values are VASP's, shifted by our DFT code's difference from it on single points in r²SCAN. The HSE06 value comes from the same code and supercells as its levels, with no dispersion forces. The rev-vdW-DF2 value comes from single points in VASP on r²SCAN's structures and spins, at each charge within 0.5 eV of the lowest in r²SCAN. HSE06's and rev-vdW-DF2's formation energies haven't been checked against measurements.", "r²SCAN": {"program": "VASP, shifted towards our DFT code", "charge": 0, "energy_eV": -1.48}, "HSE06": {"program": "our DFT code", "charge": 0, "energy_eV": -1.21, "by_charge_with_fermi_level_at_valence_band_top_eV": {"0": -1.21}}, "rev-vdW-DF2": {"program": "VASP, shifted towards our DFT code", "charge": 0, "energy_eV": -1.25}, "agreement": {"on_the_sign": "they agree", "spread_eV": 0.27, "spread_as_percent_of_the_mean_size": 21}}, "explaining_quantities": {"about": "These are for the first supercell, and the charges that came out stable, except those whose energy is only an estimate. Each functional relaxes from the last one's structure, and stops once it's predicted to gain under 8 meV more (16 in r²SCAN, after its first step), so distances may be a few hundredths of an Å off its own minimum, or still the last one's. One k-point can split bonds that should be equal, by as much as 6% for a soft centre in a narrow gap, and so a splitting of that size doesn't show a real distortion. A guest's move off its site may be false too. Orbitals are Kohn–Sham ones at the supercell's one k-point, which misses the band edges, and count from that functional's own valence-band top with no correction for the cell's charge, so they aren't transition levels. The nearest atoms needn't all be bonded.", "host_band_edges_on_r²SCAN's_structure_with_the_mean_potentials_aligned": {"r²SCAN": {"valence_band_top_eV": 0.0, "conduction_band_bottom_eV": 2.12}, "HSE06": {"valence_band_top_eV": -0.35, "conduction_band_bottom_eV": 2.29}}, "host_static_permittivity_in_r²SCAN_principal_values": [8.8, 8.8, 8.8], "r²SCAN": {"moments_and_shares": "within VASP's atomic spheres", "nearest_atoms_of_the_replaced_atom_Å": {"Se": [2.46, 2.46, 2.47, 2.47]}, "by_charge": {"0": {"no_atom_moved_in_this_functional": true, "nearest_atoms_Å": {"Se": [2.88, 2.88, 2.89, 2.89]}, "guest_off_its_site_Å": 0.05, "largest_move_of_a_host_atom_Å": 0.44, "the_cell's_moment_μB": 0, "highest_filled_orbital": {"eV": -0.27, "percent_on_the_guest": 3}, "lowest_empty_orbital": {"eV": 3.62, "percent_on_the_guest": 1}}}}, "HSE06": {"moments_and_shares": "Hirshfeld's and Voronoi's, in our DFT code", "nearest_atoms_of_the_replaced_atom_Å": {"Se": [2.46, 2.46, 2.47, 2.47]}, "by_charge": {"0": {"nearest_atoms_Å": {"Se": [2.86, 2.86, 2.87, 2.86]}, "guest_off_its_site_Å": 0.05, "largest_move_of_a_host_atom_Å": 0.42, "the_cell's_moment_μB": 0, "highest_filled_orbital": {"eV": -0.3, "percent_on_the_guest": 3}, "lowest_empty_orbital": {"eV": 4.19, "percent_on_the_guest": 2}}}}, "DD-RSH-CAM": {"moments_and_shares": "Hirshfeld's and Voronoi's, in our DFT code", "nearest_atoms_of_the_replaced_atom_Å": {"Se": [2.47, 2.47, 2.47, 2.47]}, "by_charge": {"+2": {"nearest_atoms_Å": {"Se": [2.86, 2.89, 2.9, 3.27, 3.33, 3.38, 3.44], "Zn": [3.25, 3.33], "Mg": [3.35]}, "guest_off_its_site_Å": 1.67, "largest_move_of_a_host_atom_Å": 1.08, "the_cell's_moment_μB": 0, "highest_filled_orbital": {"eV": -0.23, "percent_on_the_guest": 2}, "lowest_empty_orbital": {"eV": 3.27, "percent_on_the_guest": 2}}, "0": {"nearest_atoms_Å": {"Se": [2.86, 2.86, 2.87, 2.87]}, "guest_off_its_site_Å": 0.05, "largest_move_of_a_host_atom_Å": 0.42, "the_cell's_moment_μB": 0, "highest_filled_orbital": {"eV": -0.28, "percent_on_the_guest": 3}, "lowest_empty_orbital": {"eV": 4.89, "percent_on_the_guest": 2}}}}}, "structure": {"host": {"relaxed_in": "r²SCAN", "relaxed_by": "our DFT code", "cell": {"a": 5.738}, "sites": [["Mg", "1a", 0, 0, 0], ["Zn", "3c", 0, 0.5, 0.5], ["Se", "4e", 0.2562, 0.2562, 0.2562]], "starting_structure": "an ordered model of a disordered alloy, made by putting other elements into a structure from the Materials Project or the Crystallography Open Database and relaxing it with the learned potential PET-OMat"}, "defect_in_r²SCAN": {"supercell_vectors_Å": [[-5.738, -5.738, 5.738], [-5.738, 5.738, 5.738], [-5.738, 0.0, -11.475]], "the_16_nearest_atoms_from_the_guest_by_charge_Å": {"0": [["Se", 1.72, 1.61, 1.65], ["Se", -1.69, 1.61, -1.69], ["Se", -1.68, -1.72, 1.61], ["Se", 1.68, -1.7, -1.63], ["Zn", -2.93, -0.08, 2.89], ["Zn", -2.94, 2.9, -0.05], ["Zn", 2.97, 2.9, 0.01], ["Mg", 0.02, 2.93, 2.93], ["Zn", 2.95, -0.08, -2.93], ["Zn", 2.97, -0.04, 2.93], ["Mg", 0.01, 2.93, -2.97], ["Zn", -2.94, -0.04, -2.97], ["Mg", 0.02, -3.01, 2.93], ["Zn", -2.95, -3.01, -0.01], ["Mg", 0.01, -3.0, -2.97], ["Zn", 2.97, -3.0, -0.03]]}}}, "notes": {"on all the methods": ["Charges from +4 to −4 were calculated, in a supercell of 48 atoms whose images lie 9.9 Å apart. There, at one mean-value k-point, away from Γ, VASP relaxed 65 defect structures with PBEsol, and then, with r²SCAN, the best at each charge that the defect held. A relaxation stops, often at its first step in the second functional, once it is predicted to gain under 4 meV more in the first or 8 meV in the second (16 after its first step), and that gain is counted. One that runs out of steps may have up to 50 meV left. The size correction (after Kumagai and Oba) uses a static permittivity of 8.8. Of the structures in PBEsol, 28 began from random distortions, at charges of +2, +1 and 0, and 24 of these came to no usable end. Where PBEsol left other forms near the best there, the lowest few were relaxed in r²SCAN too. Last, six in PBEsol began from the best structure of a nearby charge. That stage found no clearly lower state that is counted.", "An electron that might trap itself beside it wasn't sought.", "Only the nearest neighbours are listed, so longer bonds may be left out.", "Every value leaves out spin–orbit coupling, which in r²SCAN narrows the host's gap by 0.12 eV (6%).", "The host was relaxed with its symmetry kept. On a coarser k-mesh that both codes took, VASP's gap with the supercell's PAW files differs from our DFT code's in HSE06 by −0.017 eV (−0.7%), and in DD-RSH-CAM by −0.040 eV (−1.2%).", "DD-RSH-CAM's share of exact exchange comes from the electronic permittivity in r²SCAN, and wasn't made self-consistent. Fitted to the screening in the random-phase approximation on r²SCAN's bands, its inverse range is 1.21 Å⁻¹.", "The search can still miss a lower structure. In 91 settled defects of a random sample, twelve further random starting structures at each charge that they held lowered the least energy at some Fermi level by over 0.1 eV in 11, in r²SCAN's first supercell. The median of those falls was 0.4 eV (17% of the gap), and the largest 1.9 eV. Counting unstable charges too, 27 of 424 states fell by over 0.1 eV. This record's values include no such further random structures.", "To scale any error here, 0.1 eV is 3.8% of this crystal's gap in HSE06. The tests and other runs of ours that the methods' notes cite mostly used earlier builds of the programs."], "on r²SCAN": ["Aligned by the mean electrostatic potential, HSE06's valence-band top lies 0.35 eV below r²SCAN's, and its conduction-band bottom 0.17 eV above r²SCAN's, whose gap is 2.12 eV with the supercell's settings. Unless it is said below, a deep level stays put while those edges move, so its depth changes by that edge's shift.", "With r²SCAN, VASP also relaxed the states that are stable or nearly so in a larger supercell, of 96 atoms whose images lie 14.1 Å apart, and corrected them likewise. That changed their energies by 0.00 eV at 0. The results include those changes, while the structures are the first cell's. Any other charge takes the change of the nearest one that was repeated. Counting from the valence-band top, the first cell alone gave no level in the gap.", "The defect is neutral at every Fermi level, with no level in the gap. No positive state was found to be stable in the gap (though the crossing (+1/0) lies only 0.36 eV inside the valence band).", "At a charge of 0, it has 4 Se at 2.89 Å, where Zn had 4 Se at 2.46 Å.", "At a charge of +2 it or the atoms near it can rearrange, but the best such structure that was found misses being stable by 0.49 eV where it comes nearest: it has 7 Se at 2.87 to 3.50 Å, 2 Zn at 3.24 to 3.32 Å and 1 Mg at 3.37 Å, where Zn had 4 Se at 2.46 Å, and lies 1.6 Å off the site, and 2 Se atoms have moved 1.0 to 1.1 Å off their sites, and two Se have formed a bond of 2.41 Å.", "These energies put the crystal 14 meV per atom above its competing phases of other formulas, which is within the functional's error, so it is taken as level with them, which narrows the chemical potentials' range or fixes them.", "At a charge of +2 and −4 at least one starting structure didn't settle, or moved atoms too far out for this cell, and is left out.", "With the Fermi level at the valence-band top, the formation energy is 2.96 eV at a charge of +3, 5.44 eV at −1, 8.32 eV at −2, 12.73 eV at −3 and 16.06 eV at −4. By these runs those charges are never stable, and in a larger cell the defect may not keep them.", "The supercell's shape and volume were held, and the strain around this Sr reaches its images, so the formation energies may be too high or too low.", "At a charge of +1, where it isn't stable, the last carriers may be the band's own, which only so small a cell holds near the defect. HSE06 often makes so wide a gap too narrow, by a few tenths of an eV or, in the widest, by over 2 eV, so levels may lie further from one edge or both than is given, and one just inside the true gap may be missed. The edges' error also passes into the formation energies of charged states, and of those with a shallow or localised carrier.", "The chemical potentials rest on energies at 0 K in r²SCAN, by our DFT code, of the elements, the host and any competing phases, each relaxed within its symmetry and searched for lower magnetic states in small cells. Those phases were picked from lists of known and predicted crystals by earlier calculations and learned potentials' estimates, so one may have been missed. Unmeasured cells that seem to be only the host with a little of the guest weren't counted.", "The formation energy depends only on the difference between the two chemical potentials, and other pairs may give the same."], "on HSE06": ["Our DFT code then relaxed the perfect cell and eight of the defect's structures in HSE06, on the same lattice. The perfect cell's atoms hardly moved. The valence-band top and the gap of 2.64 eV are HSE06's by our DFT code for the crystal's own cell, whose atoms were relaxed likewise, but on a k-mesh and with its symmetry kept. That hardly changed the gap.", "At each structure's end our DFT code searched for a lower electronic state, with the net spin free. The atoms were held in that search, so it can miss a state that is lower only once they have moved. For the states that count it found none more than 0.03 eV lower.", "With r²SCAN, VASP also relaxed the states that are stable or nearly so in a larger supercell, of 96 atoms whose images lie 14.1 Å apart, and corrected them likewise. That changed their energies by 0.00 eV at 0. HSE06 wasn't run in that cell, and its energies at those charges are given the same changes. Any other charge takes the change of the nearest one that was repeated.", "The defect is neutral at every Fermi level, with no level found in the gap. No positive state was found to be stable in the gap (though the crossing (+1/0) lies only 0.26 eV inside the valence band). No negative state was found to be stable in the gap.", "Counting from the valence-band top, the study from r²SCAN's energies, in the same gap, has no level in the gap.", "At a charge of 0, it has 4 Se at 2.86 Å, where Zn had 4 Se at 2.46 Å.", "At a charge of +2 it can rearrange, but the best such structure that was found misses being stable by 0.32 eV where it comes nearest: it has 7 Se at 2.86 to 3.47 Å, 2 Zn at 3.24 to 3.33 Å and 1 Mg at 3.37 Å, where Zn had 4 Se at 2.46 Å, and lies 1.7 Å off the site, and 2 Se atoms have moved 1.0 to 1.1 Å off their sites, and two Se have formed a bond of 2.38 Å.", "The defect's own relaxation in HSE06 gained 0.09 eV at +3, 0.02 eV at +2, 0.01 eV at +1, 0.00 eV at 0, 0.01 eV at −1, 0.01 eV at −2, 0.05 eV at −3 and 0.02 eV at −4.", "At a charge of +2 and −4 at least one starting structure didn't settle, or moved atoms too far out for this cell, and is left out.", "HSE06 often makes so wide a gap too narrow, by a few tenths of an eV or, in the widest, by over 2 eV, so levels may lie further from one edge or both than is given, and one just inside the true gap may be missed."], "on DD-RSH-CAM": ["Our DFT code then relaxed the perfect cell and eight of the defect's structures in DD-RSH-CAM, on the same lattice. The perfect cell's atoms moved by up to 0.02 Å, which gained 0.03 eV, and the defect's structures were given the same moves beforehand. The valence-band top and the gap of 3.37 eV are DD-RSH-CAM's by our DFT code for the crystal's own cell, whose atoms were relaxed likewise, but on a k-mesh and with its symmetry kept. That widened the gap by 0.01 eV. DD-RSH-CAM's share of exact exchange falls from 100% at short range to 17% at long range, which is the inverse of the crystal's electronic permittivity, and is half way between at 0.4 Å.", "At each structure's end our DFT code searched for a lower electronic state, with the net spin free. The atoms were held in that search, so it can miss a state that is lower only once they have moved. For the states that count it found none more than 0.03 eV lower.", "With r²SCAN, VASP also relaxed the states that are stable or nearly so in a larger supercell, of 96 atoms whose images lie 14.1 Å apart, and corrected them likewise. That changed their energies by 0.00 eV at 0. DD-RSH-CAM wasn't run in that cell, and its energies at those charges are given the same changes. Any other charge takes the change of the nearest one that was repeated.", "As the Fermi level rises through the gap, the defect's charge goes from +2 to 0. (+2/0) lies 0.15 eV above the valence-band top and 3.22 eV below the conduction-band bottom. It takes more than one electron at once (negative U), and there the charge +1 lies 0.14 eV higher. No negative state was found to be stable in the gap.", "Counting from the valence-band top, the study from r²SCAN's energies, in HSE06's gap of 2.6 eV, has no level in the gap.", "At a charge of 0, it has 4 Se at 2.87 Å, where Zn had 4 Se at 2.47 Å. At a charge of +2, it has 7 Se at 2.86 to 3.44 Å, 2 Zn at 3.25 to 3.33 Å and 1 Mg at 3.35 Å, where Zn had 4 Se at 2.47 Å, and lies 1.7 Å off the site, and 2 Se atoms have moved 1.0 to 1.1 Å off their sites, and two Se have formed a bond of 2.37 Å.", "The defect's own relaxation in DD-RSH-CAM gained 0.17 eV at +3, 0.04 eV at +2, 0.05 eV at +1, 0.01 eV at 0, 0.02 eV at −1, 0.04 eV at −2, 0.11 eV at −3 and 0.08 eV at −4.", "The following capture's numbers are only for information, and aren't settled, since one of its two states isn't counted as stable. At a charge of +2 the defect can capture an electron from the conduction-band bottom, which frees 3.08 eV. Its luminescence isn't settled, since a carrier has a wide orbital, which in so small a cell gains too much by exchange with itself, so these numbers are only for information. The atoms then move, by 23.8 amu^½ Å in mass-weighted distance, and give 2.32 eV to phonons, so the emission peaks at 0.76 eV. Of that relaxation, 0.08 eV is the correction for the cell's size, mostly for the ions' polarisation beyond it. The motion and its forces are only those within the cell. By the forces that set off that motion, the phonons' mean energy is 17 meV, and so the Huang–Rhys factor is 135. That makes the band 0.47 eV wide at half its height in the cold, and 0.83 eV at 300 K. The two states' parabolas cross 0.06 eV up, which is the classical barrier to capture without light. Any error in DD-RSH-CAM's gap passes into these energies. This capture is at the level (+2/+1), 0.30 eV above the valence-band top and 3.08 eV below the conduction-band bottom. That isn't among the levels above, since the state at a charge of +1 misses being stable by 0.14 eV where it comes nearest. In that state, with one unpaired electron and 42% of the atoms' spin on one Se, it has 4 Se at 2.86 to 2.90 Å, where Zn had 4 Se at 2.47 Å, and lies 0.4 Å off the site, and one Se atom has moved 0.8 Å away from the defect's site.", "At a charge of +2 and −4 at least one starting structure didn't settle, or moved atoms too far out for this cell, and is left out. That near the valence-band top, and at so high a charge, (+2/0) may not lie in the gap at all, given the error of the correction for the cell's size.", "This Sr has no valence electron left to give once the defect's charge is 0, so at +2 the further holes are on the host's atoms."]}, "run_times": ["HSE06 single point, with a search for lower states, in our DFT code (48 atoms): 113 s on 8 vCPUs (AMD EPYC).", "HSE06 relaxation, with a search for lower states, in our DFT code, 9 runs (48 atoms): 54 to 461 s each on 8 vCPUs (AMD EPYC, Intel Xeon).", "HSE06 band edges of the host in our DFT code (8 atoms): 8 s on 16 vCPUs (AMD EPYC).", "HSE06 relaxation of the host's own cell in our DFT code (8 atoms): 14 s on 8 vCPUs (AMD EPYC).", "HSE06 band edges of the host in our DFT code (8 atoms): 13 s on 8 vCPUs (AMD EPYC).", "DD-RSH-CAM single point, with a search for lower states, in our DFT code, 2 runs (48 atoms): 151 to 197 s each on 8 vCPUs (AMD EPYC).", "DD-RSH-CAM relaxation, with a search for lower states, in our DFT code, 9 runs (48 atoms): 108 to 683 s each on 8 vCPUs (AMD EPYC, Intel Xeon).", "DD-RSH-CAM band edges of the host in our DFT code (8 atoms): 13 s on 16 vCPUs (AMD EPYC).", "DD-RSH-CAM relaxation of the host's own cell in our DFT code (8 atoms): 32 s on 8 vCPUs (Intel Xeon).", "DD-RSH-CAM band edges of the host in our DFT code (8 atoms): 18 s on 8 vCPUs (Intel Xeon).", "HSE06 single point of a reference in our DFT code, 2 runs (1 to 2 atoms): 14 to 15 s each on 8 vCPUs (AMD EPYC, Intel Xeon).", "r²SCAN single point, with a search for lower states, in our DFT code, 2 runs (48 atoms): 38 to 40 s each on 8 vCPUs (AMD EPYC).", "r²SCAN single point of a reference in our DFT code, 2 runs (1 to 2 atoms): 3 to 4 s each on 8 vCPUs (AMD EPYC)."]}